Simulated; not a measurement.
{"series": "Reductive elimination of H–X from NiHX, in the gas", "what_changes": "the ligand X", "about": "These values are gathered from the members' own records, and the series may have further members that aren't given here. A pair of members is compared in the methods that have both. The methods disagree on it if two put it in opposite orders, each by more than any stated margin, and it's otherwise too close to tell if one is within that margin. Signs are counted likewise. A percentage is null where the mean size is within the margin. Agreement between methods doesn't show that they're right.", "quantities": [{"quantity": "the reaction's enthalpy at 298 K, in kJ/mol", "methods_and_checks": ["Single points, in Gaussian bases, on PBE0-D3(BJ) structures, with shared vibrational and spin–orbit terms. CCSD(T) is in a triple-zeta basis, with MP2's correction to quadruple zeta. A member may never have been made. The check that follows covers only the members that are marked as within it. On 16 measured enthalpies of reductive elimination (of H2, CH4, SiH4 or a halogen, mostly from groups 13 and 14), ωB97M-V is off by a mean of 11 kJ/mol (3.7%), and passes the marks that were set beforehand."], "members": [{"member": "NiHF (X = F)", "note": "The methods disagree on the spin of Ni: the broken-symmetry singlet (a mixture of spins, with ⟨S²⟩ = 1.00 in ωB97M-V) is lower in ωB97M(2). Every value is for the triplet. CCSD(T) is unsure for NiHF, whose T1 diagnostic is 0.049. Its own record has more doubts.", "ωB97M-V": 124.4, "PBE0-D3(BJ)": 124.0, "r²SCAN-D4": 156.9, "ωB97M(2)": 135.7, "CCSD(T)": 126.0}, {"member": "NiHCl (X = Cl)", "note": "The methods disagree on the spin of Ni: the broken-symmetry singlet (a mixture of spins, with ⟨S²⟩ = 1.00 in ωB97M-V) is lower in ωB97M(2). Every value is for the triplet. CCSD(T) is unsure for NiHCl, whose T1 diagnostic is 0.043. Its own record has more doubts.", "ωB97M-V": 170.0, "PBE0-D3(BJ)": 174.8, "r²SCAN-D4": 206.3, "ωB97M(2)": 182.1, "CCSD(T)": 170.8}, {"member": "NiHBr (X = Br)", "note": "The methods disagree on the spin of Ni: the broken-symmetry singlet (a mixture of spins, with ⟨S²⟩ = 1.00 in ωB97M-V) is lower in ωB97M(2). Every value is for the triplet. Its own record has more doubts.", "ωB97M-V": 182.2, "PBE0-D3(BJ)": 188.6, "r²SCAN-D4": 220.2, "ωB97M(2)": 198.9, "CCSD(T)": 183.9}, {"member": "NiHI (X = I)", "note": "Ni has a degenerate ground state, whose spin–orbit lowering (about 7 kJ/mol to first order) is treated only roughly, and may be missed in part or wholly. Every method shares that error. The methods disagree on the spin of Ni: the broken-symmetry singlet (a mixture of spins, with ⟨S²⟩ = 1.00 in ωB97M-V) is lower in ωB97M(2). Every value is for the triplet. CCSD(T) is unsure for NiHI, whose T1 diagnostic is 0.044. The DFT code warned of NiHI in CCSD(T) (reference not lowest), so that method's value is less sure. Its own record has more doubts.", "ωB97M-V": 185.8, "PBE0-D3(BJ)": 195.0, "r²SCAN-D4": 227.9, "ωB97M(2)": 205.8, "CCSD(T)": 187.4}], "agreement": {"margin": 4.0, "all methods": {"on_each_member's_sign": {"agree": 4, "disagree": 0}, "on_each_pair's_order": {"agree": 5, "disagree": 0, "too_close_to_tell": 1}}, "PBE0-D3(BJ) against ωB97M-V": {"on_each_member's_sign": {"agree": 4, "disagree": 0}, "on_each_pair's_order": {"agree": 5, "disagree": 0, "too_close_to_tell": 1}, "mean_difference": 5.0, "mean_absolute_difference_as_percent_of_the_mean_size": 3.1, "mean_absolute_difference_in_changes_between_members_as_percent_of_their_mean_size": 15.5}, "r²SCAN-D4 against ωB97M-V": {"on_each_member's_sign": {"agree": 4, "disagree": 0}, "on_each_pair's_order": {"agree": 5, "disagree": 0, "too_close_to_tell": 1}, "mean_difference": 37.2, "mean_absolute_difference_as_percent_of_the_mean_size": 22.5, "mean_absolute_difference_in_changes_between_members_as_percent_of_their_mean_size": 15.5}, "ωB97M(2) against ωB97M-V": {"on_each_member's_sign": {"agree": 4, "disagree": 0}, "on_each_pair's_order": {"agree": 5, "disagree": 0, "too_close_to_tell": 1}, "mean_difference": 15.0, "mean_absolute_difference_as_percent_of_the_mean_size": 9.1, "mean_absolute_difference_in_changes_between_members_as_percent_of_their_mean_size": 15.6}, "CCSD(T) against ωB97M-V": {"on_each_member's_sign": {"agree": 4, "disagree": 0}, "on_each_pair's_order": {"agree": 5, "disagree": 0, "too_close_to_tell": 1}, "mean_difference": 1.43, "mean_absolute_difference_as_percent_of_the_mean_size": 0.9, "mean_absolute_difference_in_changes_between_members_as_percent_of_their_mean_size": 1.4}}}, {"quantity": "the saddle point's enthalpy over the separate reactants at 298 K, in kJ/mol", "methods_and_checks": ["Single points, in Gaussian bases, on PBE0-D3(BJ) structures, with shared vibrational and spin–orbit terms. CCSD(T) is in a triple-zeta basis, with MP2's correction to quadruple zeta. A member may never have been made. The check that follows covers only the members that are marked as within it. A check on 9 measured activation energies (of β-hydride elimination from alkyls of B, Al and Ga, and of the decay of SiH4, Si2H6 and GeH4) missed its marks, as only 5 gave a saddle in PBE0. With ωB97M-V added for such saddles, 9 of the same cases give one, and ωB97M-V is off by a mean of 10 kJ/mol (6.3%), and most on Si2H6, whose saddle lies under its products. Its changes between like molecules are 83% off, and too few are clear for a verdict."], "members": [{"member": "NiHF (X = F)", "note": "The methods disagree on the spin of Ni: the broken-symmetry singlet (a mixture of spins, with ⟨S²⟩ = 1.00 in ωB97M-V) is lower in ωB97M(2). Every value is for the triplet. Its own record has more doubts.", "ωB97M-V": 198.4, "PBE0-D3(BJ)": 180.8, "r²SCAN-D4": 171.3, "ωB97M(2)": 179.0}, {"member": "NiHCl (X = Cl)", "note": "The methods disagree on the spin of Ni: the broken-symmetry singlet (a mixture of spins, with ⟨S²⟩ = 1.00 in ωB97M-V) is lower in ωB97M(2). Every value is for the triplet. CCSD(T) is unsure for NiHCl, whose T1 diagnostic is 0.043. CCSD(T) is unsure for the saddle, whose T1 diagnostic is 0.045. The DFT code warned of the saddle in CCSD(T) (reference not lowest), so that method's value is less sure. Its own record has more doubts.", "ωB97M-V": 179.8, "PBE0-D3(BJ)": 156.7, "r²SCAN-D4": 156.1, "ωB97M(2)": 148.7, "CCSD(T)": 166.0}, {"member": "NiHBr (X = Br)", "note": "In enthalpy the saddle lies below the separate products, so parting those takes more than this barrier. The methods disagree on the spin of Ni: the broken-symmetry singlet (a mixture of spins, with ⟨S²⟩ = 1.00 in ωB97M-V) is lower in ωB97M(2). Every value is for the triplet. The DFT code warned of the saddle in CCSD(T) (reference not lowest), so that method's value is less sure. Its own record has more doubts.", "ωB97M-V": 178.1, "PBE0-D3(BJ)": 155.9, "r²SCAN-D4": 174.1, "ωB97M(2)": 157.4, "CCSD(T)": 176.7}, {"member": "NiHI (X = I)", "note": "In enthalpy the saddle lies below the separate products, so parting those takes more than this barrier. Ni has a degenerate ground state, whose spin–orbit lowering (about 7 kJ/mol to first order) is treated only roughly, and may be missed in part or wholly. Every method shares that error. The DFT code warned of the saddle in r²SCAN-D4 (changed spin), so that method's value is less sure. CCSD(T) is unsure for NiHI, whose T1 diagnostic is 0.044. The DFT code warned of NiHI in CCSD(T) (reference not lowest), so that method's value is less sure. The DFT code warned of the saddle in CCSD(T) (reference not lowest), so that method's value is less sure. Its own record has more doubts.", "ωB97M-V": 167.8, "PBE0-D3(BJ)": 145.3, "r²SCAN-D4": 166.1, "ωB97M(2)": 152.1, "CCSD(T)": 161.9}], "agreement": {"margin": 4.0, "all methods": {"on_each_member's_sign": {"agree": 4, "disagree": 0}, "on_each_pair's_order": {"agree": 3, "disagree": 1, "too_close_to_tell": 2}}, "PBE0-D3(BJ) against ωB97M-V": {"on_each_member's_sign": {"agree": 4, "disagree": 0}, "on_each_pair's_order": {"agree": 5, "disagree": 0, "too_close_to_tell": 1}, "mean_difference": -21.4, "mean_absolute_difference_as_percent_of_the_mean_size": 11.8, "mean_absolute_difference_in_changes_between_members_as_percent_of_their_mean_size": 18.0}, "r²SCAN-D4 against ωB97M-V": {"on_each_member's_sign": {"agree": 4, "disagree": 0}, "on_each_pair's_order": {"agree": 3, "disagree": 1, "too_close_to_tell": 2}, "mean_difference": -14.1, "mean_absolute_difference_as_percent_of_the_mean_size": 7.8, "mean_absolute_difference_in_changes_between_members_as_percent_of_their_mean_size": 102.6}, "ωB97M(2) against ωB97M-V": {"on_each_member's_sign": {"agree": 4, "disagree": 0}, "on_each_pair's_order": {"agree": 4, "disagree": 0, "too_close_to_tell": 2}, "mean_difference": -21.7, "mean_absolute_difference_as_percent_of_the_mean_size": 12.0, "mean_absolute_difference_in_changes_between_members_as_percent_of_their_mean_size": 50.8}, "CCSD(T) against ωB97M-V": {"on_each_member's_sign": {"agree": 3, "disagree": 0}, "on_each_pair's_order": {"agree": 2, "disagree": 0, "too_close_to_tell": 1}, "mean_difference": -7.03, "mean_absolute_difference_as_percent_of_the_mean_size": 4.0, "mean_absolute_difference_in_changes_between_members_as_percent_of_their_mean_size": 103.3}}}]}